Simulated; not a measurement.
{"formula": "CsAuCl3", "space_group": "I4/mmm", "property": "relaxed structure and ground state", "method": {"name": "MS2", "program": "VASP 6.6.1", "in_general": "The crystal is relaxed with density functional theory in VASP, a plane-wave PAW code, using MS2, a meta-GGA functional, with spin. DFT starts from a learned potential's guess (PET-MAD or PET-OMat) where that lies near the starting structure, and from the starting structure too where the guess goes far. A few collinear magnetic orders are tried wherever a moment survives, and the relaxation keeps the starting symmetry unless such an order lowers it. All this is at 0 K, for perfectly ordered crystals, without zero-point energy, spin–orbit coupling, a Hubbard U or long-range dispersion forces. VASP gives the energies, forces and stresses, and our own optimiser moves the atoms and the cell, with the stress corrected for the finite cutoff. In our tests, runs on one structure settled in states up to 0.17 eV per atom apart, and volumes were up to 8% too small."}, "structure": {"cell": {"a": 7.474, "c": 11.012}, "sites": [["Cs", "4d", 0, 0.5, 0.25], ["Au", "2a", 0, 0, 0], ["Au", "2b", 0, 0, 0.5], ["Cl", "4e", 0, 0, 0.2089], ["Cl", "8h", 0.2791, 0.2791, 0]], "relaxed_in": "MS2", "starting_structure": "a measured one from the Crystallography Open Database", "before_relaxation": {"space_group": "I4/mmm", "cell": {"a": 7.49, "c": 10.87}, "sites": [["Cs", "4d", 0, 0.5, 0.25], ["Au", "2a", 0, 0, 0], ["Au", "2b", 0, 0, 0.5], ["Cl", "4e", 0, 0, 0.212], ["Cl", "8h", 0.272, 0.272, 0]]}}, "values": {"volume_Å3_per_atom": 30.75, "density_g_per_cm3": 4.71, "formation_energy_eV_per_atom": -1.113, "band_gap_eV": 0.84, "least_direct_gap_eV": 0.87, "magnetic_order": "none"}, "measured": ["Measured at an unlisted temperature: a = 7.490 Å and c = 10.870 Å (Elliott and Pauling, Journal of the American Chemical Society, 1938; COD 1010201). Cells that old were often given in kX units, and so may be 0.2% too short. The relaxed volume is 0.9% larger. In the measured cell, the relaxed fractional coordinates put every atom within 0.08 Å of its measured place. One Au atom's 4 nearest Cl in the measured crystal lie at a mean of 2.42 Å, and in the relaxed one the same atoms lie at a mean of 2.33 Å. Either the calculation or the measurement may be at fault, since published coordinates are often much less sure than the cell."], "notes_on_the_results": {"notes": ["Relaxed CsAuCl₃: space group I4/mmm, 10 atoms in the primitive cell, 30.75 Å³ per atom, 4.71 g/cm³", "Neighbours: Cs has 12 Cl (4 at 3.76 and 8 at 3.83 Å) [CsCl₁₂ cuboctahedron]. Au1 has 6 Cl (2 at 2.30 and 4 at 2.95 Å, the nearest two 180° apart). Au2 has 6 Cl (4 at 2.33 and 2 at 3.21 Å) [AuCl₄ square]. Cl1 has 2 Au at 2.30 and 3.21 Å (180° apart) and 4 Cs at 3.76 Å. Cl2 has 2 Au at 2.33 and 2.95 Å (180° apart) and 4 Cs at 3.83 Å.", "Formation energy: −1.113 eV per atom, from bcc Cs (space group Im-3m), fcc Au (space group Fm-3m) and Cl₂ molecules.", "Magnetism: no moments survive from a start with parallel spins.", "Band gap (MS2): 0.84 eV, indirect, from a point near k = (0.41, 0, 0.01) to the zone-boundary point k = (0.5, 0, 0.5). At their nearest, the two edges' k-points lie 0.29 Å⁻¹ apart. The least direct gap is 0.87 eV, at a point near k = (0.46, 0, 0.04). Here k is in the reciprocal axes of the conventional cell."]}, "run_times": {"this_calculation": ["VASP, MS2 single point, 3 runs (10 atoms): from 2.6 min (16 k-points, spin-polarised, light settings) to 3.0 min (4×4×4 k-mesh) on 4 vCPUs (AMD EPYC), summing to 8.6 min.", "The learned potential PET-OMat, finite-difference Hessian to precondition DFT's relaxation (10 atoms): 12 s on 4 vCPUs (Intel Xeon).", "VASP, MS2 relaxation (10 atoms, 75 k-points, 3 steps): 4.5 min on 16 vCPUs (AMD EPYC).", "VASP, MS2 single point with band energies (10 atoms, 75 k-points, bands at 110 k-points): 6.4 min on 16 vCPUs (AMD EPYC).", "Together these used 3.5 vCPU-hours."]}}